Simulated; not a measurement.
{"formula": "Y6C2AsSe3", "space_group": "C2/m", "property": "electric field gradients and quadrupole couplings", "method": {"name": "r²SCAN", "program": "dft", "known_error": "In our tests on 74 crystals, 83 quadrupole couplings of various elements lay typically 10% from the measured ones, and within 25% four times in five, though small ones can be far off."}, "notes": ["The gradients are for atoms at rest. Vzz is the tensor's principal value of largest size. A coupling is the size of eQVzz/h, for the isotope's tabulated quadrupole moment Q (Stone, IAEA, INDC(NDS)-0833, 2021). A site's number counts its element's sites in the structure's order."], "caution": "Some of these results are doubtful; see the notes after them.", "values": {"sites": {"Y1": {"Vzz_1e21_V_per_m2": -0.67, "asymmetry": 0.97}, "Y2": {"Vzz_1e21_V_per_m2": 1.91, "asymmetry": 0.42}, "Y3": {"Vzz_1e21_V_per_m2": -1.09, "asymmetry": 0.45}, "C": {"Vzz_1e21_V_per_m2": -0.42, "asymmetry": 0.31}, "As": {"Vzz_1e21_V_per_m2": -1.43, "asymmetry": 0.61, "Vzz_axis": "along b", "isotope": "75As", "quadrupole_coupling_size_MHz": 10.7, "highest_NQR_line_MHz": 5.68}, "Se1": {"Vzz_1e21_V_per_m2": 3.54, "asymmetry": 0.41}, "Se2": {"Vzz_1e21_V_per_m2": 2.67, "asymmetry": 0.08}}}, "structure": {"cell": {"a": 17.294, "b": 3.876, "c": 8.02, "beta": 104.98}, "sites": [["Y", "4i", 0.1696, 0, 0.1228], ["Y", "4i", 0.1787, 0, 0.5596], ["Y", "4i", 0.4806, 0, 0.7432], ["C", "4i", 0.33, 0, 0.6621], ["As", "2a", 0, 0, 0], ["Se", "2c", 0, 0, 0.5], ["Se", "4i", 0.3378, 0, 0.1677]], "relaxed_in": "r²SCAN", "starting_structure": "a calculated one from the Alexandria database"}, "ground_state": {"method": "r²SCAN", "program": "dft", "energy_above_hull_meV_per_atom": 15, "magnetic_order": "none"}, "notes_on_the_results": {"notes": ["At As, a coarser mesh of k-points changes the gradient by 6%.", "By Löwdin's projections, As's p orbital along the axis of Vzz holds 1.36 electrons, and the two across it 1.36 each on average. These counts move charge from anions to cations, so they compare only between sites with like neighbours, and to about 0.03 electron. In our tests an imbalance of under 0.2 electron followed the gradient poorly.", "At Y1, Y2, Y3, C, Se1 and Se2, a coarser mesh of k-points may change the gradient by up to a quarter, or by 0.04 × 10²¹ V/m² where it is small.", "Where the asymmetry is near 1, Vzz's sign and axis say little."]}, "run_times": {"this_property": ["r²SCAN single point with electric field gradients, 2 runs (12 atoms): 19 s (405 k-points) and 20 s (756 k-points) on 16 vCPUs (AMD EPYC).", "r²SCAN single point (12 atoms, 405 k-points): 19 s on 16 vCPUs (AMD EPYC).", "Together these used 15 vCPU-minutes."]}}